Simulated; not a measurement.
{"formula": "Cu3MnO6", "space_group": "P2_1/c", "property": "relaxed structure and formation energy", "method": {"name": "r²SCAN+U (U = 3 eV on Cu and 1.7 eV on Mn)", "program": "dft", "known_error": "On oxides, oxysalts and halides of mono- and divalent Cu in our tests, each left out of the fit of its elements' energies, it missed measured formation enthalpies by 0.02 eV per atom on average. Its competing phases and elements may have used any of our builds. Put on one zero, their energies agreed within 0.13 meV per atom in nine of ten, but about one magnetic run in fifty ended in another state."}, "notes": ["DFT took every step of the relaxation. No distortion of lower symmetry was looked for, except any that an order of spins or orbitals brings, so the crystal may be unstable against one.", "The hull is built from a list of measured and predicted phases of these elements, in the same method. Most of those were relaxed by a learned potential and then loosely by DFT, which in a few left the potential's cell as it was.", "The energies of the metals with a U, and of O₂, F₂ and Cl₂, each have a shift that is fitted to measured formation enthalpies.", "A label such as Cu1 counts that element's sites, in the structure's order.", "The formation energy is relative to Cu's fitted energy, Mn's fitted energy and O₂'s fitted energy.", "In our tests on ten oxides and oxychlorides of divalent Cu, the gap in r²SCAN with a U missed measured ones by 0.4 eV on average, and was from 1.0 too narrow to 0.4 too wide.", "r²SCAN+U can choose the wrong magnetic order, or give one to a crystal that really has none.", "Where Cu is beyond divalent, the gap and the moments can be false: r²SCAN with a U gave both to LaCuO₃, whose films are paramagnetic metals (Wang et al., arXiv:2504.07369, 2025)."], "caution": "Some of these results are doubtful; see the notes after them.", "values": {"formation_energy_eV_per_atom": -0.887, "energy_above_hull_meV_per_atom": 152, "band_gap_eV": 0.24, "gap_is_direct": false, "least_direct_gap_eV": 0.36, "density_g_per_cm3": 5.88, "volume_Å3_per_atom": 9.65, "magnetic_order": "ferrimagnetic", "kind_of_order_is_decided_in_this_method": false, "net_moment_μB_per_formula_unit": 2.0, "dimensions_of_bonding": 3, "is_polar": false, "nearest_neighbours_Å": {"Cu–O": 1.83, "Mn–O": 1.85}, "neighbours": {"Cu1": "6 O (2 at 1.83, 2 at 2.10 and 2 at 2.54 Å, the nearest two 180° apart) [2 more O at 3.02 Å]", "Cu2": "6 O at 1.95 to 2.12 Å [CuO₆ octahedron, angles 77 to 114°]", "Mn": "6 O (2 at 1.85, 2 at 1.86 and 2 at 1.96 Å) [MnO₆ octahedron, angles 84 to 96°]", "O1": "3 Cu (1 at 1.83, 1 at 1.95 and 1 at 2.08 Å) and 1 Mn at 1.85 Å", "O2": "1 Mn at 1.96 Å and 3 Cu (1 at 2.03, 1 at 2.10 and 1 at 2.12 Å)", "O3": "1 Mn at 1.86 Å and 3 Cu (1 at 1.96, 1 at 1.97 and 1 at 2.54 Å)"}, "shortest_distances_of_other_pairs_Å": {"Cu–Cu": 2.83, "Cu–Mn": 2.9}, "lowest_mixture_of_other_formulas": [{"formula": "CuO", "space_group": "C2/c", "share_of_atoms": 0.6, "formation_energy_eV_per_atom": -0.813, "structure_is_from": "the Materials Project"}, {"formula": "MnO2", "space_group": "P4_2/mnm", "share_of_atoms": 0.3, "formation_energy_eV_per_atom": -1.836, "structure_is_from": "the Materials Project"}, {"formula": "O2", "share_of_atoms": 0.1}], "energy_above_that_mixture_meV_per_atom": 152}, "structure": {"cell": {"a": 4.928, "b": 5, "c": 9.137, "beta": 120.99}, "sites": [["Cu", "2a", 0, 0, 0], ["Cu", "4e", 0.1983, 0.031, 0.7011], ["Mn", "2d", 0.5, 0, 0.5], ["O", "4e", 0.1514, 0.1782, 0.4765], ["O", "4e", 0.1958, 0.7112, 0.3782], ["O", "4e", 0.4377, 0.1376, 0.296]], "relaxed_in": "r²SCAN+U (U = 3 eV on Cu and 1.7 eV on Mn)", "before_relaxation": {"source": "a calculated one from the Open Quantum Materials Database", "space_group": "P2_1/c", "cell": {"a": 4.907, "b": 4.996, "c": 9.013, "beta": 121.14}, "sites": [["Cu", "2a", 0, 0, 0], ["Cu", "4e", 0.2035, 0.0461, 0.7076], ["Mn", "2d", 0.5, 0, 0.5], ["O", "4e", 0.1318, 0.1816, 0.4615], ["O", "4e", 0.2009, 0.6956, 0.3897], ["O", "4e", 0.4249, 0.1108, 0.2834]]}}, "notes_on_the_results": {"notes": ["Through its 6 O, Cu1 shares faces with 2 Cu, and corners with 6 Cu (Cu–O–Cu 100 to 109°) and 6 Mn. Through its 6 O, Cu2 shares a face with 1 Cu, edges with 1 Cu and 2 Mn, and corners with 7 Cu (Cu–O–Cu 100 to 135°) and 2 Mn. Through its 6 O, Mn shares edges with 4 Cu, and corners with 10 Cu.", "Another structure of this formula, one from Alexandria in space group Cmmm, lies 10 meV per atom above the crystal.", "The magnetic order is undecided, since the lowest states are too close to rank with confidence.", "The gap depends on the order: in r²SCAN+U and on the same k-points, another state, with opposed spins and no net moment, has a gap that is 0.35 eV wider.", "Occupations of the d shells' natural orbitals, out of 1 for each spin, with U = 3 eV on Cu and 1.7 eV on Mn: Cu1, majority 1.00 × 3, 0.99, 0.98 and minority 0.99 × 2, 0.98 × 2, 0.37; Cu2, majority 1.00 × 2, 0.99 × 3 and minority 0.99 × 3, 0.59, 0.57; Mn, majority 0.98 × 2, 0.97, 0.53, 0.47 and minority 0.34, 0.31, 0.14, 0.13, 0.11.", "The electrons with a U may settle in several states, and this is the lowest that a search found in this cell.", "The band gap is indirect, from a point near k = (0.4, 0, −0.27) to a point near k = (0.36, 0, −0.68). Both edges of the gap belong to the minority spin. The least direct gap within one spin lies at a point near k = (0.38, 0, −0.51). Here k is in the reciprocal axes of the conventional cell."]}, "run_times": {"relaxation_and_ground_state": ["The learned potential PET-OMat, first guess at the structure, which DFT may not use (20 atoms): 11 s on 4 vCPUs (AMD EPYC).", "r²SCAN+U single point, 26 runs (20 atoms): from 9 s (90 k-points, light settings) to 74 s (60 k-points, spin-polarised) on 4 vCPUs (AMD EPYC), summing to 11 min.", "r²SCAN+U single point, 110 runs: from 9 s (20 atoms, 150 k-points, light settings) to 1.9 min (40 atoms, 240 k-points, spin-polarised) on 16 vCPUs (AMD EPYC), summing to 51 min.", "r²SCAN+U search for the lowest filling of the orbitals, 5 runs (spin-polarised, light settings): from 20 s to 2.6 min (both of those: 20 atoms, 18 k-points) on 4 vCPUs (AMD EPYC), summing to 5.6 min.", "r²SCAN+U relaxation, 13 runs (spin-polarised): from 21 s (20 atoms, 90 k-points, 5 steps) to 4.0 min (40 atoms, 108 k-points, 9 steps) on 16 vCPUs (AMD EPYC), summing to 11 min.", "r²SCAN+U single point with band energies, 4 runs (20 atoms, 480 k-points, spin-polarised): from 23 s (bands at 15 k-points) to 55 s (bands at 202 k-points) on 16 vCPUs (AMD EPYC), summing to 2.7 min.", "Together these used 19 vCPU-hours."]}}